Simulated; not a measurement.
{"series": "Guests making the same hops into vacancies of amorphous WN, in which only the guest changes", "guest": "Mg", "host": "amorphous WN", "what": "One Mg atom on a site of W, hopping into a vacancy of that site's element beside it. A real glass needn't diffuse by vacancies, which can close up, above all when it's warm.", "method": "Plane-wave PAW DFT in our DFT code, in neutral cells at the host's own lattice, with a Gaussian smearing of 0.1 eV and no vibrational terms. r²SCAN relaxed the atoms to about 0.025 eV/Å, and ran climbing-image elastic bands to 0.06, at the one k-point (¼, ¼, ¼) and without the program's default test that a top has only one unstable direction. Its energies are single points with a search for lower electronic states, on a shifted 2×2×2 mesh, with a smooth cutoff centred on 510 eV, and are extrapolated to no smearing. PBEsol and RPBE have the same structures, scaled to the host's volume in that functional, with no relaxation or search of their own, so a very low barrier can come out negative. They start from r²SCAN's state, or for a foreign guest from V to Ni afresh, with a moment on it.", "search": "The learned potential PET-MAD-S 1.6 tried 24 random vacancies, each with up to three of its nearest like atoms. 24 stayed open at both ends of a hop with a barrier, and each took its easiest such hop. r²SCAN ran 12 of them for the host's own atom, and these are among those that it confirmed. So they aren't a fair sample of all its sites, and probably favour that atom over a guest. A guest starts from that atom's band. The potential also relaxed three bowed paths for it, and r²SCAN ran the lowest that went another way, if that was about as low. Other neighbours' hops, and the vacancy's way back round the guest, weren't tried.", "definitions": "The substitution energy is that of exchanging a host atom for the guest, with both elements as reservoirs. It and the binding count from any lower state to which the host relaxed once its atom was put back (host_settled_by_eV). A vacancy's formation energy is against its own element too. The binding is positive where the guest makes the vacancy cheaper to form. The barrier is the path's top over its start. The activation over the host's own atom is the guest's barrier, less that atom's on the same hop and less the binding. An element's reference is its crystal, relaxed in each functional: hexagonal close-packed Mg; body-centred cubic W. A rate is (kT/h) exp(−barrier/kT), with that prefactor assumed, for a guest that is already at the start. It ignores the hop back, and so is no rate of diffusion. Neighbours lie within 0.45 Å of the sum of the two covalent radii. Charges and volumes are Bader's, and are null where the program warned of unstable basins at or beside the guest, and for Be, whose charges proved erratic. Moments are Hirshfeld's, and in a host that is otherwise no magnet a small one on the cell alone may be an artefact. atoms_near lists those within 3.6 Å of the guest, by their x, y and z from it in Å. band is at the one k-point, and gives each image's distance of the guest from its start in Å, and its energy in eV. Of the other bands, an unfinished one was usually stopped as too high, so its top is no saddle, and one to no well ends under 0.05 eV below its top. band's_warnings are the program's own codes. estimated_change_at_a_relaxed_volume_eV comes from the pressures and the bulk modulus, and isn't included in any value.", "lab_check": "This sort of host hasn't been checked. In metallic glasses, changes between guests in the main method's mean activation over the host's own atom missed those in measured activation energies of diffusion by 105% of their size.", "known_errors": "Sites differ, and one guest's barriers in one host scatter by a median 60% of their mean. A missed path leaves a barrier too high. Twice as many bowed paths from another seed moved 48 barriers by a mean of 0.000 eV (0.0% of their mean size). Going from the one k-point to the mesh moved 1309 barriers of voids and vacancies by a mean of 0.05 eV (5% of their mean size), and a 3×3×3 mesh then moved 16 voids' barriers by a mean of 0.02 eV (1% of their mean size). VASP's r²SCAN, on the same structures, differed from 23 barriers by a mean of 0.005 eV (0.5% of their mean size). The test of a top's order left 13 voids' barriers unchanged, 12 of them in metallic glasses. Three more, in trial cells of nitrides, gave no comparison, as the repeat found a lower start. No larger cell was tried.", "the_host": {"cells": "3 periodic cells with no surface, chosen from four or five for a low energy and no strong Bragg peak, though so small a cell can be partly ordered or demixed. Learned potentials quenched them from the melt (NEP89, under 1 GPa, at about 200 and 500 K/ps; PET-MAD-S 1.6 at about 300 K/ps), with springs to keep hot anions from pairing. The learned PET-MAD-S 1.6 annealed each briefly and kept whichever of 360 or more local disturbances, swaps of unlike atoms among them, lowered it, and r²SCAN relaxed it to about zero stress. Such a glass can still settle further, and a deposited film can be more porous, less pure or crystalline.", "atoms_in_a_cell": {"N": 56, "W": 56}, "in_r²SCAN_without_spin": {"density_g_cm3": 14.01, "one_cell's_rough_bulk_modulus_GPa": 280, "states_at_the_Fermi_level_per_eV_and_atom": 0.3, "mean_Bader_charges_e": {"N": -1.47, "W": 1.47}}}, "over_the_hops": {"on_W_sites": {"substitution_energy_eV": {"count": 4, "mean": {"r²SCAN": -0.93, "PBEsol": -0.55, "RPBE": -0.78}, "r²SCAN's_range": [-1.56, -0.17], "r²SCAN's_standard_error": 0.29, "methods'_agreement_beyond_0.05_eV": {"on_each_member's_sign": {"agree": 3, "disagree": 1}, "on_each_pair's_order": {"agree": 6, "disagree": 0}}}, "binding_to_the_vacancy_eV": {"count": 2, "mean": {"r²SCAN": 0.09, "PBEsol": 0.07, "RPBE": 0.13}, "r²SCAN's_range": [-0.4, 0.57], "r²SCAN's_standard_error": 0.49, "methods'_agreement_beyond_0.05_eV": {"on_each_member's_sign": {"agree": 2, "disagree": 0}, "on_each_pair's_order": {"agree": 1, "disagree": 0}}}, "barrier_eV": {"count": 2, "mean": {"r²SCAN": 0.08, "PBEsol": 0.11, "RPBE": 0.1}, "r²SCAN's_range": [0.07, 0.09], "r²SCAN's_standard_error": 0.01, "methods'_agreement_beyond_0.05_eV": {"on_each_member's_sign": {"agree": 2, "disagree": 0}, "on_each_pair's_order": {"agree": 0, "disagree": 0, "too_close_to_tell": 1}}}, "activation_over_the_host's_own_atom_eV": {"count": 2, "mean": {"r²SCAN": -0.86, "PBEsol": -0.78, "RPBE": -0.79}, "r²SCAN's_range": [-1.34, -0.38], "r²SCAN's_standard_error": 0.48, "methods'_agreement_beyond_0.05_eV": {"on_each_member's_sign": {"agree": 2, "disagree": 0}, "on_each_pair's_order": {"agree": 1, "disagree": 0}}}}}, "hops": [{"hop": 1, "cell": 1, "between_sites_of": "W", "barrier_eV": {"r²SCAN": 0.09, "PBEsol": 0.13, "RPBE": 0.11}, "end_over_start_eV": {"r²SCAN": -0.84, "PBEsol": -0.83, "RPBE": -0.73}, "substitution_energy_eV": {"r²SCAN": -1.1, "PBEsol": -0.71, "RPBE": -0.88}, "binding_to_the_vacancy_eV": {"r²SCAN": 0.57, "PBEsol": 0.54, "RPBE": 0.57}, "activation_over_the_host's_own_atom_eV": {"r²SCAN": -1.34, "PBEsol": -1.27, "RPBE": -1.24}, "barrier_of_the_host's_own_atom_eV": {"r²SCAN": 0.86, "PBEsol": 0.86, "RPBE": 0.79}, "vacancy's_formation_energy_with_no_guest_eV": {"PBEsol": 2.28, "RPBE": 1.37}, "log10_of_the_hop's_rate_per_s": {"100 °C": {"r²SCAN": 11.6, "PBEsol": 11.1, "RPBE": 11.4, "spread": 0.5}, "400 °C": {"r²SCAN": 12.5, "PBEsol": 12.2, "RPBE": 12.3, "spread": 0.3}}, "in_r²SCAN": {"with_no_vacancy": {"distance_from_the_site_Å": 0.2, "neighbours": {"N": {"count": 5, "shortest_Å": 2.11, "mean_Å": 2.22}, "W": {"count": 11, "shortest_Å": 2.85, "mean_Å": 3.11}}, "charge_e": 1.7, "volume_Å³": 4.8, "moment_μB": 0.0}, "at_the_start": {"neighbours": {"N": {"count": 5, "shortest_Å": 2.12, "mean_Å": 2.22}, "W": {"count": 10, "shortest_Å": 2.82, "mean_Å": 3.11}}, "charge_e": 1.71, "volume_Å³": 4.9, "moment_μB": 0.0, "atoms_near": "N 1.03 -0.34 -1.82; N -1.70 -1.30 0.36; N 0.14 -0.64 2.12; N -1.46 0.80 -1.49; N 1.02 1.82 1.08; W -2.73 0.68 0.13; W 1.66 -1.81 1.48; W 2.60 -0.89 -1.02; W -0.31 0.16 -3.11; W -1.10 -2.53 1.54; W -1.66 0.15 2.69; W 2.49 1.99 -0.50; W -0.70 2.59 1.79; N -1.83 2.66 0.21; W -0.81 2.76 -1.55; N -1.22 -1.70 -2.55; W 1.44 0.67 2.96; N 1.16 2.76 -1.62; N 2.00 -2.82 -0.27"}, "at_the_top": {"neighbours": {"N": {"count": 4, "shortest_Å": 2.03, "mean_Å": 2.15}, "W": {"count": 7, "shortest_Å": 2.83, "mean_Å": 3.05}}, "charge_e": 1.7, "volume_Å³": 5.2, "moment_μB": 0.0, "atoms_near": "N -1.66 -0.93 0.71; N 1.23 0.12 -1.63; N -1.30 1.22 -1.20; N 0.28 -0.17 2.37; N -1.08 -1.24 -2.21; W 1.79 -1.32 1.75; W -2.59 1.13 0.42; W 2.76 -0.43 -0.74; W -0.17 0.63 -2.87; N 1.18 2.31 1.40; W -0.99 -2.13 1.88; N 2.13 -2.36 0.00; W -1.52 0.60 2.95; W -2.79 -0.27 -2.03; W -0.67 3.19 -1.26; N -1.69 3.09 0.52; W 2.61 2.44 -0.20"}, "moving_most_across_the_top": "the guest", "at_the_end": {"neighbours": {"N": {"count": 4, "shortest_Å": 1.99, "mean_Å": 2.11}, "W": {"count": 9, "shortest_Å": 2.89, "mean_Å": 3.2}}, "charge_e": 1.71, "volume_Å³": 5.0, "moment_μB": 0.0}, "jump_Å": 2.17, "neighbours_left_behind": 9, "other_atoms_that_moved_over_1_Å": [], "band": [[0.0, 0.0], [0.3, 0.05], [0.6, 0.08], [0.9, 0.0], [1.1, -0.15], [1.4, -0.33], [1.6, -0.49], [1.9, -0.67], [2.1, -0.75], [2.2, -0.79], [2.2, -0.81]], "moved_with_spin": false, "rise_in_the_cell's_pressure_from_start_to_top_GPa": 0.16, "estimated_change_at_a_relaxed_volume_eV": {"barrier": 0.0}}}, {"hop": 2, "cell": 1, "between_sites_of": "W", "doubts": ["Some of these results are doubtful; see the notes after them."], "barrier_eV": {"r²SCAN": 0.07, "PBEsol": 0.08, "RPBE": 0.1}, "end_over_start_eV": {"r²SCAN": 0.06, "PBEsol": 0.06, "RPBE": 0.12}, "substitution_energy_eV": {"r²SCAN": -0.88, "PBEsol": -0.56, "RPBE": -0.83}, "binding_to_the_vacancy_eV": {"r²SCAN": -0.4, "PBEsol": -0.4, "RPBE": -0.3}, "activation_over_the_host's_own_atom_eV": {"r²SCAN": -0.38, "PBEsol": -0.3, "RPBE": -0.33}, "barrier_of_the_host's_own_atom_eV": {"r²SCAN": 0.85, "PBEsol": 0.78, "RPBE": 0.73}, "vacancy's_formation_energy_with_no_guest_eV": {"r²SCAN": 1.59, "PBEsol": 1.97, "RPBE": 1.27}, "log10_of_the_hop's_rate_per_s": {"100 °C": {"r²SCAN": 11.9, "PBEsol": 11.8, "RPBE": 11.6, "spread": 0.3}, "400 °C": {"r²SCAN": 12.6, "PBEsol": 12.5, "RPBE": 12.4, "spread": 0.2}}, "in_r²SCAN": {"with_no_vacancy": {"distance_from_the_site_Å": 0.5, "neighbours": {"N": {"count": 4, "shortest_Å": 2.09, "mean_Å": 2.17}, "W": {"count": 7, "shortest_Å": 2.85, "mean_Å": 3.06}}, "charge_e": 1.71, "volume_Å³": 5.2, "moment_μB": 0.0}, "at_the_start": {"neighbours": {"N": {"count": 4, "shortest_Å": 2.02, "mean_Å": 2.17}, "W": {"count": 6, "shortest_Å": 2.85, "mean_Å": 3.19}}, "charge_e": 1.72, "volume_Å³": 5.4, "moment_μB": 0.0, "atoms_near": "N -1.20 -0.49 1.55; N -1.18 -0.73 -1.55; N 1.03 1.18 1.57; N 2.22 0.13 -0.80; W 1.90 2.13 -0.02; W -1.29 -2.42 1.29; W -0.57 -2.77 -1.31; N 0.95 -2.02 -2.22; W -1.41 0.74 -2.84; W 0.17 2.96 1.71; W 2.65 -1.83 -1.26; N -3.27 1.32 -0.09; W 3.39 -0.52 0.84; N 2.30 -1.57 2.24"}, "at_the_top": {"neighbours": {"N": {"count": 4, "shortest_Å": 1.95, "mean_Å": 2.03}, "W": {"count": 7, "shortest_Å": 2.96, "mean_Å": 3.23}}, "charge_e": 1.71, "volume_Å³": 5.2, "moment_μB": 0.0, "atoms_near": "N 0.84 -0.68 1.62; N -1.36 1.44 -0.15; N 0.74 -0.86 -1.68; N -1.30 -1.76 -0.12; W 0.64 -2.60 1.27; W 0.52 0.63 -2.95; W -0.83 -1.88 -2.42; W -0.16 -0.33 3.20; N -1.47 1.13 2.68; W -2.47 1.26 -1.85; W -3.04 1.01 1.10; N -0.99 -2.15 2.54; W 1.35 -2.89 -1.38; W -3.08 -1.28 -1.01; N 2.97 1.08 1.53; W -2.63 -1.72 1.58"}, "moving_most_across_the_top": "W, 3.7 Å from the guest", "at_the_end": {"neighbours": {"N": {"count": 4, "shortest_Å": 1.95, "mean_Å": 2.04}, "W": {"count": 7, "shortest_Å": 2.97, "mean_Å": 3.21}}, "charge_e": 1.71, "volume_Å³": 5.2, "moment_μB": 0.0}, "jump_Å": 1.95, "neighbours_left_behind": 6, "other_atoms_that_moved_over_1_Å": [], "band": [[0.0, 0.0], [0.3, 0.02], [0.8, 0.06], [1.2, 0.0], [1.4, 0.0], [1.7, 0.08], [1.9, 0.08], [1.9, 0.12], [1.9, 0.12]], "band's_warnings": ["neb_end_point"], "moved_with_spin": false, "rise_in_the_cell's_pressure_from_start_to_top_GPa": 0.36, "estimated_change_at_a_relaxed_volume_eV": {"barrier": 0.0}}, "notes_on_the_results": {"doubts": ["The motion across the top is chiefly that of other atoms, so the barrier of the hopping atom's own step may differ.", "The end lies under 0.05 eV below the top, on the band or in the single points, so the guest may fall straight back."]}}, {"hop": 3, "cell": 2, "between_sites_of": "W", "no_barrier": "The guest hardly rests at its start, as its path rises by under 0.05 eV, on the band or in the single points.", "no_binding": "The pair falls from its start with hardly any barrier, so that is no resting place.", "substitution_energy_eV": {"r²SCAN": -1.56, "PBEsol": -1.16, "RPBE": -1.27}, "barrier_of_the_host's_own_atom_eV": {"r²SCAN": 1.75, "PBEsol": 1.77, "RPBE": 1.7}, "vacancy's_formation_energy_with_no_guest_eV": {"r²SCAN": 1.21, "PBEsol": 1.61, "RPBE": 0.85}, "in_r²SCAN": {"with_no_vacancy": {"distance_from_the_site_Å": 0.4, "neighbours": {"N": {"count": 5, "shortest_Å": 2.03, "mean_Å": 2.16}, "W": {"count": 8, "shortest_Å": 2.86, "mean_Å": 3.12}}, "charge_e": 1.71, "volume_Å³": 4.9, "moment_μB": 0.0}, "at_the_start": {"neighbours": {"N": {"count": 5, "shortest_Å": 1.96, "mean_Å": 2.16}, "W": {"count": 5, "shortest_Å": 2.9, "mean_Å": 3.07}}, "charge_e": 1.72, "volume_Å³": 5.2, "moment_μB": 0.0}}}, {"hop": 4, "cell": 3, "between_sites_of": "W", "no_barrier": "The guest hardly rests at its start, as its path rises by under 0.05 eV, on the band or in the single points.", "no_binding": "The pair falls from its start with hardly any barrier, so that is no resting place.", "substitution_energy_eV": {"r²SCAN": -0.17, "PBEsol": 0.25, "RPBE": -0.15}, "barrier_of_the_host's_own_atom_eV": {"r²SCAN": 1.4, "PBEsol": 1.37, "RPBE": 1.48}, "vacancy's_formation_energy_with_no_guest_eV": {"r²SCAN": 0.33, "PBEsol": 0.96, "RPBE": -0.12}, "in_r²SCAN": {"with_no_vacancy": {"distance_from_the_site_Å": 0.1, "neighbours": {"N": {"count": 5, "shortest_Å": 2.0, "mean_Å": 2.11}, "W": {"count": 7, "shortest_Å": 2.62, "mean_Å": 3.08}}, "charge_e": 1.7, "volume_Å³": 4.6, "moment_μB": 0.0}, "at_the_start": {"neighbours": {"N": {"count": 5, "shortest_Å": 1.93, "mean_Å": 2.18}, "W": {"count": 5, "shortest_Å": 2.72, "mean_Å": 3.04}}, "charge_e": 1.71, "volume_Å³": 4.9, "moment_μB": 0.0, "atoms_near": "N 1.33 -1.25 -0.62; N 0.68 0.56 1.78; N -1.79 -0.87 0.08; N 0.49 1.75 -1.70; N -1.14 2.19 0.50; W 1.00 2.42 0.72; W -2.68 0.91 -0.36; W 0.64 -2.02 -2.25; W -2.06 -1.69 -1.69; W 3.15 -0.86 -0.85; N 1.34 -1.92 2.67; W 2.42 -0.21 2.60; W 1.49 0.79 -3.17"}}}], "run_times": ["r²SCAN relaxations and elastic bands in our DFT code, for a hop into a vacancy, 8 runs (111 atoms): 26 to 55 s each on one H200.", "searches for lower electronic states, and single points in r²SCAN, PBEsol and RPBE, in our DFT code, 9 runs (111 to 112 atoms): 30 to 101 s each on one H200.", "a search for paths on the learned potential PET-MAD-S 1.6, 4 runs (111 atoms): 607 to 722 s each on 4 vCPUs (AMD EPYC).", "r²SCAN relaxations in our DFT code, of a guest on the host's site, 4 runs (112 atoms): 148 to 295 s each on 8 vCPUs (AMD EPYC).", "searches for lower electronic states, and single points in r²SCAN, PBEsol and RPBE, in our DFT code, 5 runs (112 atoms): 589 to 1,050 s each on 16 vCPUs (AMD EPYC).", "r²SCAN relaxation of an element's crystal in our DFT code, 2 runs (1 to 2 atoms): 7 to 9 s each on 8 vCPUs (AMD EPYC).", "PBEsol relaxation of an element's crystal in our DFT code, 2 runs (1 to 2 atoms): 6 to 7 s each on 8 vCPUs (AMD EPYC).", "RPBE relaxation of an element's crystal in our DFT code, 2 runs (1 to 2 atoms): 7 to 8 s each on 8 vCPUs (AMD EPYC).", "searches for lower electronic states, and single points in r²SCAN, PBEsol and RPBE, in our DFT code, 2 runs (112 atoms): 30 to 36 s each on one H100."]}